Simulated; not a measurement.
{"formula": "CrFeAs", "space_group": "P-62m", "property": "magnetocrystalline anisotropy and orbital moments", "method": {"name": "r²SCAN with spin–orbit coupling, in the projected form, by second variation, summed by tetrahedra, without the spins' canting", "program": "dft", "known_error": "On 20 ferromagnetic metals in our tests, given their measured structures and orders, it had the measured easy direction for 16 and the anisotropy constant within a factor of two for 10, but another order can reverse its sign. r²SCAN has no unique form for spins that can tilt. On 60 random magnets with small cells, in the DFT code but with smearing, older PAW data and coarser k-meshes, the spin–orbit part in its multicollinear form, which we trust less, differed from the projected form's by a median of 21%, and had the other sign for 6."}, "notes": ["The anisotropy is for 0 K, and includes the dipolar energy. We haven't tested the orbital moments against measurements.", "An element's sites are numbered as they come in the structure.", "The remaining notes are on the crystal's structure and ground state.", "r²SCAN puts the magnetic metals Cr, Fe and Co too low in energy beside many of their compounds, so one that has been made can seem unstable, most of all where that element is among its competing phases.", "r²SCAN can give a metal moments that are too large, or that the real one lacks, and can choose the wrong order.", "r²SCAN's large moments on Cr made several metals' volumes over 5% too large in our tests."], "caution": "The crystal's structure or ground state is in some doubt; see the notes after the results.", "values": {"anisotropy_constant_MJ_per_m3": -1.65, "anisotropy_energy_meV_per_magnetic_atom": -0.22, "easy_plane_at_right_angles_to": "c", "direction_is_clear_of_the_k_point_error": true, "field_that_turns_it_out_of_the_plane_T": 13, "spin_magnetisation_T": 0.31, "orbital_moments_μB": {"spins along c": {"Cr": -0.005, "Fe": 0.05, "As2": 0.003}, "spins along a": {"Cr": -0.005, "Fe": 0.066, "As2": 0.002}}}, "structure": {"cell": {"a": 6.218, "c": 3.903}, "sites": [["Cr", "3f", 0.4155, 0, 0], ["Fe", "3g", 0.7601, 0, 0.5], ["As", "1a", 0, 0, 0], ["As", "2d", "1/3", "2/3", 0.5]], "relaxed_in": "r²SCAN", "starting_structure": "a calculated one from the Materials Project"}, "ground_state": {"method": "r²SCAN", "program": "dft", "energy_above_hull_meV_per_atom": 127, "magnetic_order": "ferrimagnetic"}, "notes_on_the_results": {"notes": ["In the calculated order, spins are parallel out to 2.58 Å, and opposed in all of the Cr–Fe pairs at 2.90 Å and in all at 2.98 Å. The real crystal's pattern can be another.", "Spin–orbit coupling is added to the collinear state by second variation. In r²SCAN the spin moments within atomic spheres are Cr 3.45, Fe −2.58, As1 −0.08, As2 −0.09 μB. The magnetic atoms are taken to be those of Cr and Fe.", "The spins lie in the plane at right angles to c. Along c they cost 0.224 meV per magnetic atom more, so K = −1.65 MJ/m³, to within about 0.03 from the k-points and how they are summed.", "In meV per magnetic atom, the energy along a less that along c is made of −0.187 from spin–orbit coupling in second variation with smearing, +0.006 from removing the smearing and −0.043 from the dipolar fields between the atoms (without a sample's shape). Half the change in each element's spin–orbit energy is Cr −0.022, Fe −0.146, As −0.015. That splits what two elements cause together equally between them, and would add up to the first part if second order were exact.", "Orbital moments are means over a site's atoms, projected on orthogonalised (Löwdin) atomic orbitals, in second variation, and positive where parallel to the atom's spin.", "As a magnet it has no easy axis, and so no magnetic hardness.", "The dipolar part is summed over the spin density of the run without spin–orbit coupling. It leaves out each atom's field on itself, taking an atom to be all the points that lie nearest to it. With touching spheres as the atoms, it would be −0.044 meV per magnetic atom, in place of −0.043.", "In its projected form, r²SCAN sees the spin density only along the direction that is being tested, so a tilt of the spins away from that direction has no exchange field. Symmetry lets the spins cant when they lie along some of these directions. The projected form leaves out the energy of that canting, which can exceed the whole anisotropy, and reverse its sign.", "The finest k-mesh has 2,880 points. The directions' energies are summed on it by tetrahedra, which have no smearing but converge more slowly with the k-mesh. The density, the spin and orbital moments and the elements' shares have a Gaussian smearing of 0.1 eV. The PAW data and the cutoff, of 561 eV, are the defaults of the DFT code.", "The remaining notes are on the crystal's structure and ground state.", "Another structure of this formula, one built by analogy with a form of CrFeP, in space group Pnma, lies 15 meV per atom below the crystal."]}, "run_times": {"this_property": ["r²SCAN single point (9 atoms, 360 k-points, spin-polarised): 39 s on 4 vCPUs (Intel Xeon).", "NumPy and SciPy, dipolar sum over the spin density: 6 s on 4 vCPUs (Intel Xeon).", "r²SCAN single point with force-theorem magnetic anisotropy, continued from the converged state (9 atoms, 360 k-points, 2,880-point k-mesh for the non-self-consistent bands, spin-polarised): 4.7 min on 4 vCPUs (Intel Xeon).", "Together these used 22 vCPU-minutes."]}}